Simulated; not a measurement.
{"formula": "AgZnGaTe3", "space_group": "Cm", "property": "point defect", "of": {"defect": "V on Zn's site"}, "method": {"name": "DD-RSH-CAM supercell at one k-point, with the atoms held where r²SCAN+rVV10 left them after a search in PBEsol, and corrected for its size", "program": "VASP 6.6.1, with our DFT code for the band gap and the permittivities, and pydefect 0.10.1 for the correction", "known_error": "Only four levels of V to Ni in semiconductors were checked, which were 0.5 eV from measured ones on average and up to 1.2."}, "notes": ["Those differ slightly, which adds to the error of any difference between the runs, and can by itself fail a check.", "Where V has a partly filled d or f shell, its levels are less sure, since its structures and spins come from semilocal functionals, and a hybrid too can misplace such a shell.", "Only the nearest neighbours are listed, so longer bonds may be left out.", "The remaining notes are on the crystal's structure and ground state.", "r²SCAN+rVV10 puts Cu's and Ag's filled d levels too high, so such a compound's gap is typically 0.6 to 1.1 eV too narrow, and can close.", "With spin–orbit coupling a gap in r²SCAN+rVV10 is usually too narrow, so it needn't be nearer the real one than the gap without."], "caution": "Some of these results are doubtful; see the notes after them.", "structure": {"cell": {"a": 14.475, "b": 4.325, "c": 6.264, "beta": 115.54}, "sites": [["Ag", "2a", 0, 0, 0], ["Zn", "2a", 0.3327, 0, 0.3272], ["Ga", "2a", 0.6645, 0, 0.6748], ["Te", "2a", 0.1719, 0, 0.4286], ["Te", "2a", 0.4971, 0, 0.7254], ["Te", "2a", 0.8269, 0, 0.0819]], "relaxed_in": "r²SCAN+rVV10", "starting_structure": "a calculated one, made by putting other elements into a structure from the Materials Project or the Crystallography Open Database and relaxing it with the learned potential PET-OMat"}, "values": {"host_band_gap_eV": 1.25, "stable_charges": [0], "transition_levels": []}, "ground_state": {"method": "r²SCAN+rVV10", "program": "our DFT code", "energy_above_hull_meV_per_atom": 17, "magnetic_order": "none"}, "notes_on_the_results": {"notes": ["Charges from +3 to −3 were calculated, in a supercell of 48 atoms whose images lie 10.7 Å apart. There, at one mean-value k-point, away from Γ, VASP relaxed 41 defect structures with PBEsol, and then, with r²SCAN+rVV10, the best at each charge that the defect held. A relaxation stops, often at its first step in the second functional, once it is predicted to gain under 4 meV more in the first or 8 meV in the second, and that gain is counted. One that runs out of steps may have up to 50 meV left. The size correction (after Kumagai and Oba) uses a static permittivity of 10.5 to 11.2 by axis, from our DFT code's perturbation theory with r²SCAN. That functional gives this crystal a direct gap of only 0.53 eV, so the permittivity is a rough one, from a coarse k-mesh that avoids the points of high symmetry.", "VASP then ran DD-RSH-CAM on four of the defect's structures and on the perfect cell, with the atoms held. Those are the states that were stable in r²SCAN or might become so, with any other spin that lay lowest in PBEsol but that neither of the two could hold, and the hybrid hasn't tested any other charge. The valence-band top is the perfect cell's highest level, moved by r²SCAN's step from its k-point to the true top, and the gap of 1.2 eV is DD-RSH-CAM's by our DFT code. These values leave out spin–orbit coupling, which narrows the ground state's gap by 0.11 eV. DD-RSH-CAM's share of exact exchange falls from 100% at short range to 11% at long range, which is the inverse of the crystal's electronic permittivity, and is half way between at 0.4 Å.", "The defect is neutral at every Fermi level, with no level found in the gap. No positive state was found to be stable in the gap (though the crossing (+1/0) lies only 0.34 eV inside the valence band). No negative state was found to be stable in the gap.", "Counting from the valence-band top, the study from r²SCAN+rVV10's energies, in HSE06's gap of 1.0 eV, has (+1/0) at 0.19 eV. That puts (+1/0) 0.78 eV below HSE06's conduction-band bottom.", "At a charge of 0, with three unpaired electrons and 94% of the atoms' spin on one V, it has 4 Te at 2.67 to 2.74 Å, where Zn had 4 Te at 2.60 to 2.66 Å.", "In DD-RSH-CAM some of the charge is in a band at a charge of +3, so that state is left out."]}, "run_times": {"this_property": ["Our DFT code, r²SCAN DFPT permittivity and Born charges with their ground state (6 atoms, 192 k-points, further k-points of its own for the field's response): 87 s on 16 vCPUs (Intel Xeon).", "Our DFT code, RPA@r²SCAN dielectric matrix at one q-point with its ground state (6 atoms, 4 k-points, 738 empty bands, 150 eV screening cutoff): 9 s on 16 vCPUs (AMD EPYC).", "Our DFT code, DD-RSH-CAM single point (6 atoms, 100 k-points): 1.8 min on 16 vCPUs (AMD EPYC).", "Our DFT code, DD-RSH-CAM's screened stand-in single point with band energies (6 atoms, 100 k-points, bands at 3 k-points): 2.4 min on 16 vCPUs (AMD EPYC).", "Our DFT code, r²SCAN single point, 2 runs (6 atoms): 7 s (48 k-points) and 25 s (192 k-points) on 4 vCPUs (Intel Xeon).", "Our DFT code, r²SCAN single point with band energies, 3 runs (6 atoms, 135 k-points): from 12 s (bands at 4 k-points) to 43 s (bands at 204 k-points) on 4 vCPUs (Intel Xeon 6975P-C), summing to 71 s.", "Our DFT code, HSE06 single point with band energies (6 atoms, 100 k-points, bands at 3 k-points): 87 s on 16 vCPUs (AMD EPYC).", "Our DFT code, HSE06 single point (6 atoms, 100 k-points): 37 s on 16 vCPUs (AMD EPYC 9R45).", "Our DFT code, r²SCAN DFPT permittivity and Born charges with their ground state (6 atoms, 48 k-points): 2.8 min on 4 vCPUs (AMD EPYC 9R45).", "Our DFT code, r²SCAN DFPT Γ-point phonons with their ground state (6 atoms, 48 k-points): 9.1 min on 4 vCPUs (AMD EPYC 9R45).", "pydefect, finite-size charge corrections, 47 runs: 1 to 4 s each on 4 vCPUs, summing to 1.8 min.", "Its runs, timed or not, include those on the perfect crystal, and the semilocal search for the defect's structures."]}}